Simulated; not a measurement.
{"material": "amorphous Sb₄₈Te₅₂", "nominal_atomic_percent": {"Sb": 48.0, "Te": 52.0}, "how_its_cells_were_made": "A learned potential (a NEP) cooled 6 melts of about 100 atoms (starting temperature 1200 K) at 2.1 to 6.3 K/ps, under 0.3 GPa, and another, PET-MAD, annealed them. VASP, in r²SCAN+rVV10 without spin, then relaxed each glass's atoms and volume at 0 K. The melts were cooled under a load, which was chosen to bring six trial glasses near their measured densities. So fast a quench leaves more disorder than a real glass has, and the composition may really crystallise or unmix.", "remarks": ["Some of these results are doubtful; see the notes after them."], "cell": "Number 2 of 5. One cell's values scatter about the glass's.", "atoms_in_the_cell": {"Sb": 48, "Te": 52}, "structure": {"method": "A learned potential's quench, last relaxed in r²SCAN+rVV10 by our DFT code.", "cubic_cell_side_angstrom": 15.306, "positions_angstrom": {"Sb": [[10.73, 8.65, 3.65], [4.44, 3.37, 9.15], [12.15, 5.47, 5.96], [1.73, 14.18, 5.79], [11.44, 1.03, 9.77], [7.14, 3.57, 2.72], [0.77, 14.88, 12.23], [8.41, 2.01, 15.27], [6.54, 10.37, 6.84], [14.56, 12.85, 8.86], [12.92, 11.5, 1.15], [1.13, 12.15, 12.91], [3.59, 5.13, 12.52], [6.93, 0.75, 3.71], [8.77, 4.45, 5.08], [5.18, 0.61, 12.34], [9.35, 10.92, 7.23], [8.28, 13.67, 10.06], [1.03, 2.37, 0.05], [3.26, 7.49, 5.53], [6.78, 10.32, 3.89], [12.98, 12.11, 5.17], [14.04, 6.23, 0.8], [12.2, 7.05, 14.0], [10.8, 8.05, 6.52], [4.37, 7.95, 9.31], [6.27, 1.23, 6.45], [5.99, 5.06, 10.85], [9.53, 0.57, 12.96], [5.45, 13.33, 4.03], [0.76, 5.82, 14.01], [14.37, 1.29, 6.65], [13.1, 3.07, 8.57], [4.34, 12.33, 10.32], [4.16, 8.2, 0.97], [7.32, 7.45, 0.87], [10.7, 5.75, 11.05], [12.93, 9.44, 10.41], [14.9, 3.94, 3.58], [10.3, 11.76, 13.25], [13.99, 5.14, 12.06], [8.56, 5.91, 13.06], [10.01, 14.04, 1.7], [4.93, 4.25, 14.94], [3.95, 1.4, 3.21], [1.34, 8.53, 13.26], [14.84, 6.57, 6.5], [8.92, 2.2, 8.81]], "Te": [[13.47, 9.48, 13.49], [2.77, 5.63, 8.84], [3.0, 2.21, 11.47], [7.67, 7.58, 3.71], [0.77, 7.55, 4.16], [9.82, 4.59, 15.16], [10.24, 8.48, 10.47], [11.44, 2.44, 12.25], [4.23, 7.92, 13.23], [2.45, 9.21, 7.65], [9.69, 11.41, 4.48], [4.15, 12.88, 6.48], [9.04, 5.0, 8.84], [7.1, 2.75, 12.06], [9.69, 1.92, 6.05], [10.82, 12.31, 10.43], [1.27, 14.8, 8.61], [14.38, 7.02, 10.01], [2.8, 5.16, 1.29], [9.54, 8.29, 14.39], [6.18, 4.07, 6.47], [3.42, 1.49, 6.08], [13.11, 13.82, 2.84], [6.96, 11.15, 10.51], [15.17, 3.06, 10.48], [10.12, 10.97, 1.01], [12.48, 14.43, 7.01], [8.45, 13.65, 7.25], [0.9, 4.04, 6.1], [13.55, 14.09, 11.31], [6.37, 7.6, 7.32], [1.65, 9.47, 0.6], [13.08, 9.51, 7.24], [4.22, 1.58, 0.01], [0.9, 1.57, 2.78], [10.39, 1.62, 1.89], [4.56, 4.49, 3.64], [3.19, 13.91, 2.59], [5.37, 14.88, 9.65], [3.9, 9.58, 3.71], [0.03, 15.06, 14.94], [0.95, 10.87, 10.43], [12.76, 2.38, 4.56], [13.57, 3.48, 0.34], [6.37, 10.04, 0.43], [7.56, 12.72, 13.36], [0.41, 11.62, 5.92], [11.42, 5.64, 3.24], [3.96, 12.58, 13.11], [11.37, 14.23, 14.41], [13.46, 9.62, 3.19], [7.35, 14.25, 0.51]]}}, "density": {"method": "The volume that VASP's r²SCAN+rVV10 gave after the learned potential's quench.", "known_error": "It was about 4% under the measured density in 32 chalcogenide glasses and films.", "g_per_cm3": 5.78}, "thermal_conductivity": {"method": "Calculated by the harmonic theory of Allen and Feldman, in r²SCAN+rVV10 without spin, by our plane-wave PAW DFT code. That relaxed the cell's atoms again at its volume, to 0.003 eV/Å, and found its force constants by perturbation theory, at 300 eV and Γ. They were interpolated to 4×4×4 wavevectors. The long-ranged forces of the Born charges are left out in this cell, where the filled and empty levels at that k-point, which may be a defect's, lie within 0.5 eV, and the levels there are smeared by 0.05 eV. A mode's diffusivity sums its couplings to the others by the heat flux, and we gave that sum's delta function a Gaussian's standard deviation of 0.26 meV, which is four spacings of the lower half of the modes. The modes have Bose–Einstein statistics, and the structure is frozen at every temperature. Anharmonicity, the long free paths of sound waves, any electrons' heat and a film's interfaces are left out.", "known_error": "It usually reads low, and it failed its check on changes. For about 35 chalcogenide glasses and films at room temperature, it gave a median of about 0.75 of the measured value, and 0.6 to 1.15 for eight in ten. Most bulk selenides read about 0.7, as did Ge₂Sb₂Te₅, the best-measured film, while one laboratory's films and two Te-rich glasses mostly read high. It followed the changes among bulk Ge–Ga–Se glasses, but among like tellurides it did worse than assuming none. Other temperatures are unchecked, and many such glasses soften or crystallise below 600 K.", "at_300_k_w_per_m_k": 0.146, "along_x_y_and_z_at_300_k_w_per_m_k": [0.146, 0.135, 0.157], "by_temperature_w_per_m_k": {"100 K": 0.138, "150 K": 0.143, "200 K": 0.145, "250 K": 0.146, "300 K": 0.146, "400 K": 0.147, "500 K": 0.147, "600 K": 0.147}}, "notes_on_the_results": {"remarks": ["5 of the 6 melts showed Bragg peaks at first, and ended amorphous only when cooled again, faster.", "1 of the 6 melts ended with crystallites or stacked layers, and is left out."]}, "run_times": ["r²SCAN+rVV10 relaxation, perturbation theory and Allen–Feldman sums in our DFT code (100 atoms): 3,061 s on 16 vCPUs (AMD EPYC)."]}